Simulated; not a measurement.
{"formula": "Zn4Si2O7(OH)2·H2O", "space_group": "Imm2", "property": "the elastic constants, and the bulk, shear and Young's moduli", "method": {"name": "small strains, starting from the crystal as relaxed in r²SCAN+rVV10", "program": "our DFT code", "run_in": "r²SCAN+rVV10", "as_run": ["Our DFT code strained the relaxed crystal, in r²SCAN+rVV10."], "in_general": "The cell is strained slightly along each independent direction, its atoms are relaxed, and the elastic constants are read from the stresses, in the ground state's own method and magnetic order. The moduli are Hill's means for a dense polycrystal at 0 K. They say how a perfect crystal gives at first, and nothing of when it yields or breaks. Our DFT code, VASP or ABINIT gives the forces and stresses, and our own scripts fit the constants to them. Outside our DFT code they also relax the atoms, and they correct VASP's stress for its cutoff."}, "notes": ["Our DFT code strained the relaxed crystal, in r²SCAN+rVV10."], "caution": "Some of these results are doubtful; see the notes after them.", "structure": {"cell": {"a": 8.387, "b": 10.699, "c": 5.062}, "sites": [["Zn", "8e", 0.2038, 0.1614, 0], ["H", "4c", 0.38, 0, 0.1769], ["H", "4c", 0.4107, 0, 0.6496], ["Si", "4d", 0, 0.1462, 0.5072], ["O", "2a", 0, 0, 0.5986], ["O", "2b", 0, 0.5, 0.0273], ["O", "4c", 0.3071, 0, 0.0284], ["O", "4d", 0, 0.1633, 0.1895], ["O", "8e", 0.1608, 0.2058, 0.6337]], "relaxed_in": "r²SCAN+rVV10", "starting_structure": "a measured one from the Crystallography Open Database"}, "values": {"bulk_modulus_in_GPa": null, "shear_modulus_in_GPa": null, "Young's_modulus_in_GPa": null}, "notes_on_the_results": {"notes": ["Stiffness: a strain of about 1% moves atoms by up to 0.44 Å, too far for the stresses to be taken as linear in it, so there are no reliable elastic constants. The crystal is very soft along that motion, or unstable. Atoms of the site H1 move furthest, one of them roughly along [10−2], under the strain ε₂ = −1%, ε₅ = +1.5% (x along a and y in the plane of a and b).", "A linear fit to the stresses all the same gives, in GPa, C₁₁ = 117, C₁₂ = 79.3, C₁₃ = 58.4, C₂₂ = 146, C₂₃ = 57.8, C₃₃ = 119, C₄₄ = 15.4, C₅₅ = 20.7, C₆₆ = 20.0 (atoms relaxed under strains of about 1%, x along a and y in the plane of a and b). Hill's mean of those gives a bulk modulus of 85.0 GPa and a shear modulus of 22.7 GPa. These numbers may be far off, and don't count as results."]}, "run_times": {"this_calculation": ["Our DFT code, r²SCAN+rVV10 relaxation in a fixed cell for the elastic constants, 6 runs (20 atoms, 96 k-points): from 73 s (6 steps) to 4.5 min (24 steps) on 16 vCPUs, summing to 13 min."]}}